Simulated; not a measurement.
{"formula": "NaLa2RuO6", "space_group": "P2_1/c", "property": "dielectric response", "method": {"name": "r²SCAN finite displacements for the vibrations and the Born charges, by forces and Berry phases, and HSE06 perturbation theory for the electronic permittivity, at 0 K, in its magnetic order", "program": "dft", "known_error": "In our tests of this method on magnetic insulators in which HSE06 gave a value, most of them with a U, the electronic permittivity was typically 5% from the measured one (12 crystals, whose mean errors reached 10%), and the static one typically 7% (15, many measured at room temperature, whose mean errors reached 21%), but no tested crystal had a moment on a 4d or 5d metal."}, "notes": ["Perturbation theory here doesn't take r²SCAN with spin, so the electronic permittivity is HSE06's, on the same structure.", "The indices and the reflectance, at normal incidence, hold well below the gap and above the vibrations, and the polarisability is by Clausius and Mossotti's relation. A single permittivity is a mean over directions, and the single index and the reflectance follow from the mean electronic permittivity. The principal indices are listed lowest first, and the birefringence is their spread.", "Tensors have x along a and y in the plane of a and b, and a Born tensor is that of the atom at its site's listed position, with a row for each direction of the field. An element's sites are numbered in the structure's order.", "The listed frequencies are harmonic, at Γ and transverse, with each degenerate set given once. Stability away from Γ wasn't calculated.", "The remaining notes are on the crystal's structure and ground state.", "r²SCAN can choose the wrong magnetic order, or give one to a crystal that really has none."], "caution": "Some of these results are doubtful; see the notes after them.", "structure": {"cell": {"a": 5.604, "b": 5.929, "c": 9.745, "beta": 124.61}, "sites": [["Na", "2a", 0, 0, 0], ["La", "4e", 0.2317, 0.0641, 0.7476], ["Ru", "2d", 0.5, 0, 0.5], ["O", "4e", 0.1657, 0.1759, 0.4518], ["O", "4e", 0.2692, 0.7221, 0.4393], ["O", "4e", 0.3748, 0.041, 0.2693]], "relaxed_in": "r²SCAN", "starting_structure": "a measured one from the Crystallography Open Database"}, "values": {"static_permittivity": 21.1, "electronic_permittivity": 4.7, "ionic_permittivity": 16.4, "refractive_index": 2.17, "principal_refractive_indices": [2.131, 2.176, 2.195], "birefringence": 0.064, "reflectance_below_the_gap": 0.136, "electronic_polarisability_Å3_per_formula_unit": 17.6, "static_permittivity_tensor": [[22.7, 0, -0.2], [0, 19.1, 0], [-0.2, 0, 21.5]], "electronic_permittivity_tensor": [[4.74, 0, 0.12], [0, 4.73, 0], [0.12, 0, 4.62]], "born_charges_e": [{"site": "Na", "mean": 1.26, "tensor": [[1.23, 0.13, -0.16], [-0.11, 1.31, 0.04], [0.13, 0.06, 1.24]]}, {"site": "La", "mean": 4.26, "tensor": [[4.4, 0.29, 0.44], [0.3, 4.36, 0.16], [-0.19, 0.69, 4.02]]}, {"site": "Ru", "mean": 5.32, "tensor": [[5.52, 0.06, -0.39], [0.73, 5.17, -0.24], [0.64, 0.26, 5.27]]}, {"site": "O1", "mean": -2.47, "tensor": [[-3.17, 0.28, -0.45], [0.3, -2.02, 0.29], [-0.52, 0.1, -2.2]]}, {"site": "O2", "mean": -2.55, "tensor": [[-2.02, -0.45, -0.54], [-0.39, -3.46, -0.86], [-0.51, -0.82, -2.17]]}, {"site": "O3", "mean": -2.54, "tensor": [[-2.58, 0.35, 0.82], [0.35, -2.13, 0.49], [0.82, 0.48, -2.91]]}], "infrared_active_frequencies_cm-1": [74, 97, 109, 137, 150, 153, 157, 164, 170, 233, 246, 249, 255, 271, 282, 289, 292, 308, 319, 320, 340, 362, 366, 376, 396, 433, 458, 509, 514, 539, 551, 555, 606], "permittivity_that_each_adds": [0.0, 0.04, 0.1, 3.64, 0.14, 1.2, 2.47, 0.71, 1.44, 0.52, 0.1, 0.07, 0.47, 0.1, 0.51, 0.05, 0.08, 0.04, 0.25, 0.01, 0.14, 0.39, 0.83, 1.11, 0.43, 0.04, 0.02, 0.14, 0.51, 0.52, 0.04, 0.29, 0.01], "other_optical_frequencies_cm-1": [94, 95, 121, 122, 131, 150, 189, 199, 228, 237, 264, 277, 356, 374, 391, 409, 410, 464, 512, 537, 543, 582, 670, 675], "highest_polar_longitudinal_frequency_cm-1": 682}, "ground_state": {"method": "r²SCAN", "program": "dft", "energy_above_hull_meV_per_atom": 0, "magnetic_order": "antiferromagnetic"}, "notes_on_the_results": {"notes": ["Of the 16.4 that the ions add to the mean permittivity, 3.64 comes from the vibration at 137 cm⁻¹ (kinetic energy 39% O, 38% La and 20% Ru), 2.47 from that at 157 cm⁻¹ (38% La, 32% O and 23% Ru) and 1.44 from that at 170 cm⁻¹ (38% Ru, 35% La and 22% O). The lowest vibration that adds 0.1 or more is at 109 cm⁻¹ (68% La and 24% Ru), and adds 0.10. The polar vibrations' mean frequency, weighted by what each adds and taken over inverse squares, is 182 cm⁻¹.", "The lowest optical vibration's kinetic energy is 77% La, 12% Ru and 10% O, and the highest one's 100% O.", "Where the gap without exact exchange is narrow or closed, as it is here, HSE06's electronic permittivity can be far off.", "The structure's symmetry forbids piezoelectricity.", "For comparison, the crystal was relaxed again and calculated wholly in PBEsol, with a U of 3.5 eV on Ru. Its volume there is 1.5% smaller. Its gap on the k-mesh is then 1.49 eV. That gives a mean electronic permittivity of 5.67 and a static one of 22.0, with the lowest vibration at 73 cm⁻¹. That relaxation, and any run in PBEsol with phonons or Berry phases, count in this record's times, but not in its values.", "The remaining notes are on the crystal's structure and ground state.", "Without a U, the gap in r²SCAN of a compound with moments on an open d shell can be several times too narrow.", "The ground state leaves out spin–orbit coupling, which is strong on Ru, and can change or remove the moments, and with them the order and any gap."]}, "run_times": {"this_property": ["r²SCAN finite-difference Γ-point phonons with their ground state (20 atoms, 60 k-points, spin-polarised): 13 min on 16 vCPUs (Intel Xeon).", "r²SCAN single point with Berry-phase polarisation, 31 runs (20 atoms, 100 k-points, spin-polarised): 17 to 33 s each on 16 vCPUs (AMD EPYC), summing to 14 min.", "HSE06 single point (20 atoms, 24 k-points, spin-polarised): 37 s on 16 vCPUs (AMD EPYC).", "HSE06 DFPT permittivity and Born charges with their ground state (20 atoms, 24 k-points, further k-points of its own for the field's response, spin-polarised): 7.4 min on 32 vCPUs (AMD EPYC).", "PBEsol+U single point (20 atoms, 36 k-points, spin-polarised): 25 s on 4 vCPUs (AMD EPYC).", "PBEsol+U single point (20 atoms, 150 k-points, spin-polarised): 17 s on 16 vCPUs (AMD EPYC).", "PBEsol+U relaxation (20 atoms, 36 k-points, spin-polarised, 6 steps): 13 s on 16 vCPUs (AMD EPYC).", "PBEsol+U single point with band energies, 2 runs (20 atoms, 150 k-points, spin-polarised): 24 s (bands at 29 k-points) and 42 s (bands at 147 k-points) on 16 vCPUs (AMD EPYC).", "PBEsol+U DFPT Γ-point phonons, permittivity and Born charges with their ground state (20 atoms, 60 k-points, further k-points of its own for the field's response, spin-polarised): 3.1 min on 16 vCPUs (AMD EPYC).", "Together these used 12 vCPU-hours."]}}